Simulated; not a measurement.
{"formula": "Na2BiCuF8", "space_group": "P-1", "property": "relaxed structure and formation energy", "method": {"name": "r²SCAN+U (U = 3 eV on Cu)", "program": "dft", "known_error": "On oxides, oxysalts and halides of mono- and divalent Cu in our tests, each left out of the fit of its elements' energies, it missed measured formation enthalpies by 0.02 eV per atom on average. Its competing phases and elements may have used any of our builds. Put on one zero, their energies agreed within 0.13 meV per atom in nine of ten, but about one magnetic run in fifty ended in another state."}, "notes": ["DFT took every step of the relaxation. No distortion of lower symmetry was looked for, except any that an order of spins or orbitals brings, so the crystal may be unstable against one.", "The values with spin–orbit coupling rest on a further run, with no atom moved and the spins started along c. All the others leave it out. In our tests on four compounds of Pb, formation energies lay 0.12 eV per atom below measured enthalpies on average without the coupling, and 0.03 below with it.", "The hull is built from a list of measured and predicted phases of these elements, in the same method. Most of those were relaxed by a learned potential and then loosely by DFT, which in a few left the potential's cell as it was.", "The energies of the metals with a U, and of O₂, F₂ and Cl₂, each have a shift that is fitted to measured formation enthalpies.", "A label such as F1 counts that element's sites, in the structure's order.", "The formation energy is relative to bcc Na, rhombohedral Bi, Cu's fitted energy and F₂'s fitted energy.", "Our list of phases has no other structure of this formula, so none was compared.", "Its gap is called direct or indirect in the zone of the magnetic cell, which is twice as large as the crystal's primitive cell and folds its bands.", "In our tests on five chlorides and bromides, the gap in r²SCAN with a U was up to 1.5 eV too narrow. We have tested no fluoride, whose gap may be several eV too narrow.", "r²SCAN+U can choose the wrong magnetic order, or give one to a crystal that really has none.", "Where Cu is beyond divalent, the gap and the moments can be false: r²SCAN with a U gave both to LaCuO₃, whose films are paramagnetic metals (Wang et al., arXiv:2504.07369, 2025)."], "caution": "Some of these results are doubtful; see the notes after them.", "structure": {"cell": {"a": 3.864, "b": 5.272, "c": 7.78, "alpha": 86.04, "beta": 89.68, "gamma": 87.27}, "sites": [["Na", "2i", 0.4911, 0.4679, 0.2789], ["Bi", "1a", 0, 0, 0], ["Cu", "1b", 0, 0, 0.5], ["F", "2i", 0.0212, 0.3283, 0.8212], ["F", "2i", 0.0275, 0.1499, 0.2674], ["F", "2i", 0.3711, 0.7678, 0.4709], ["F", "2i", 0.507, 0.2175, 0.0446]], "relaxed_in": "r²SCAN+U (U = 3 eV on Cu)", "before_relaxation": {"source": "a calculated one from the Alexandria database", "space_group": "P-1", "cell": {"a": 3.887, "b": 5.404, "c": 8.245, "alpha": 84.45, "beta": 90, "gamma": 86.09}, "sites": [["Na", "2i", 0.4974, 0.4744, 0.2691], ["Bi", "1a", 0, 0, 0], ["Cu", "1b", 0, 0, 0.5], ["F", "2i", 0.02, 0.3259, 0.8103], ["F", "2i", 0.0451, 0.148, 0.2955], ["F", "2i", 0.3555, 0.771, 0.4753], ["F", "2i", 0.4941, 0.2141, 0.0631]]}}, "values": {"formation_energy_eV_per_atom": -2.379, "energy_above_hull_meV_per_atom": 86, "band_gap_eV": 0.41, "gap_is_direct": true, "least_direct_gap_eV": 0.41, "density_g_per_cm3": 4.95, "volume_Å3_per_atom": 13.16, "magnetic_order": "antiferromagnetic", "kind_of_order_is_decided_in_this_method": true, "net_moment_μB_per_formula_unit": 0.0, "formation_energy_with_spin_orbit_eV_per_atom": -2.33, "band_gap_with_spin_orbit_eV": 0.41, "dimensions_of_bonding": 3, "is_polar": false, "nearest_neighbours_Å": {"Cu–F": 1.86, "Bi–F": 2.15, "Na–F": 2.28}, "neighbours": {"Na": "8 F at 2.28 to 2.92 Å [distorted NaF₈ cube]", "Bi": "8 F at 2.15 to 2.36 Å [BiF₈ cube]", "Cu": "4 F (2 at 1.86 and 2 at 1.93 Å) [CuF₄ square, angles 86 to 94°]", "F1": "1 Bi at 2.15 Å and 2 Na at 2.32 Å", "F2": "1 Cu at 1.93 Å, 1 Bi at 2.28 Å and 2 Na at 2.52 and 2.61 Å", "F3": "1 Cu at 1.86 Å and 2 Na at 2.28 and 2.29 Å", "F4": "2 Bi at 2.21 and 2.36 Å and 2 Na at 2.32 and 2.92 Å"}, "shortest_distances_of_other_pairs_Å": {"Na–Cu": 3.45, "Na–Na": 3.48, "Na–Bi": 3.86, "Bi–Bi": 3.86, "Cu–Cu": 3.86, "Bi–Cu": 3.89}, "lowest_mixture_of_other_formulas": [{"formula": "Na3BiF8", "space_group": "C2/c", "share_of_atoms": 0.5, "formation_energy_eV_per_atom": -2.595, "structure_is_by_analogy": true}, {"formula": "NaBiCu2F8", "space_group": "I422", "share_of_atoms": 0.5, "formation_energy_eV_per_atom": -2.336, "structure_is_from": "our own calculations"}], "energy_above_that_mixture_meV_per_atom": 86}, "notes_on_the_results": {"notes": ["Through its 8 F, Na shares edges with 4 Na, 4 Bi and 1 Cu, and corners with 2 Cu. Through its 8 F, Bi shares edges with 8 Na and 2 Bi, and corners with 2 Cu. Through its 4 F, Cu shares edges with 2 Na, and corners with 4 Na and 2 Bi.", "Started from a learned potential's guess instead, DFT relaxes the crystal into another form, which isn't clearly lower.", "Occupations of the d shells' natural orbitals, out of 1 for each spin, with U = 3 eV on Cu: Cu, majority 1.00, 0.99 × 2, 0.98, 0.97 and minority 1.00 × 2, 0.99, 0.98, 0.25.", "The electrons with a U may settle in several states, and this is the lowest that a search found in this cell.", "Spin–orbit coupling changes the gap by at most a third, and on average narrows the direct gaps by under a third of the least one, so the bands are taken not to be inverted by it."]}, "run_times": {"relaxation_and_ground_state": ["The learned potential PET-MAD, first guess at the structure, which DFT may not use (12 atoms): 16 s on 4 vCPUs (AMD EPYC).", "r²SCAN+U single point, 8 runs (12 atoms): from 8 s (120 k-points, light settings) to 32 s (60 k-points, spin-polarised) on 4 vCPUs, summing to 2.6 min.", "r²SCAN+U single point, 28 runs: from 5 s (12 atoms, 216 k-points) to 43 s (24 atoms, 100 k-points, spin-polarised, light settings) on 16 vCPUs, summing to 6.9 min.", "r²SCAN+U relaxation, 5 runs: from 10 s (12 atoms, 120 k-points, 7 steps) to 47 s (12 atoms, 240 k-points, spin-polarised, 5 steps) on 16 vCPUs, summing to 2.2 min.", "r²SCAN+U search for the lowest filling of the orbitals, 2 runs (spin-polarised, light settings): 44 s (24 atoms, 8 k-points) and 72 s (12 atoms, 18 k-points) on 4 vCPUs (Intel Xeon).", "r²SCAN+U single point with band energies, 3 runs (24 atoms, spin-polarised): from 22 s (48 k-points, bands at 15 k-points) to 86 s (140 k-points, bands at 247 k-points) on 16 vCPUs (Intel Xeon), summing to 2.5 min.", "r²SCAN+U+SOC single point with band energies, 2 runs (24 atoms, 48 k-points): 90 s (with a search for the band edges over many further k-points) and 2.4 min (bands at 15 k-points) on 16 vCPUs (Intel Xeon).", "Together these used 4.5 vCPU-hours."]}}